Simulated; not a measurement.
{"formula": "RaFeAtO6", "space_group": "P312", "property": "refractive index and optical absorption", "method": {"name": "r²SCAN+U by independent particles, moved to HSE06's gap, without excitons, local fields, phonons or spin–orbit coupling", "program": "dft", "known_error": "We have no test on magnets, and in our tests on 54 other crystals with direct gaps over 1.2 eV, it missed the refractive index measured below the gap by 3% on average."}, "notes": ["The onsets share the error of HSE06's gap. In our tests on 44 magnetic insulators of 3d metals, HSE06 missed the measured gap, mostly an edge of absorption, by 0.7 eV on average, and was usually too wide.", "The remaining notes are on the crystal's structure and ground state.", "Nearly all the compounds of At and Ra from which the hull is built are copies of like elements' compounds, so a missing competing phase is likelier than usual.", "Spin–orbit coupling, left out unless a result names it, is strong in At. In our r²SCAN tests it raised four astatides' formation energies by 0.2 eV per At atom, lowered KAtF₄'s by as much, and narrowed the astatides' gaps by up to 0.9 eV.", "In our tests on oxides, the gap in r²SCAN with a U missed measured ones by 0.5 eV on average, and was about as often too wide as too narrow.", "r²SCAN+U can choose the wrong magnetic order, or give one to a crystal that really has none."], "caution": "Some of these results are doubtful; see the notes after them.", "values": {"refractive_index_at_long_wavelengths": 2.0, "electronic_permittivity": 4.01, "refractive_index_at_589_nm": 2.13, "refractive_index_at_589_nm_by_polarisation": {"across c": 2.18, "along c": 2.02}, "birefringence_at_long_wavelengths": 0.103, "birefringence_at_589_nm": 0.158, "abbe_number": null, "onset_of_direct_absorption_at_1_per_μm_eV": 2.32, "onset_above_band_gap_eV": 0.42, "onset_of_direct_absorption_at_10_per_μm_eV": 3.49, "direct_absorption_at_589_nm_per_μm": 0.29, "efficiency_of_an_ideal_solar_cell_0.5_μm_thick_by_direct_absorption_percent": 13.9}, "structure": {"cell": {"a": 5.385, "c": 5.96}, "sites": [["Ra", "1a", 0, 0, 0], ["Fe", "1d", "1/3", "2/3", 0.5], ["At", "1f", "2/3", "1/3", 0.5], ["O", "6l", 0.3914, 0.0048, 0.6913]], "relaxed_in": "r²SCAN+U (U = 2.5 eV on Fe)", "starting_structure": "a guess, made by putting other elements into another crystal's structure, with its cell estimated from like compounds, by learned potentials and a fit to DFT's volumes"}, "ground_state": {"method": "r²SCAN+U", "program": "dft", "energy_above_hull_meV_per_atom": 40, "magnetic_order": "antiferromagnetic"}, "notes_on_the_results": {"notes": ["Every transition is moved up by 1.01 eV, which makes the least direct gap 1.93 eV, as in HSE06. The band gap in HSE06 is 1.90 eV, and without phonons nothing is absorbed between the two.", "The transition across r²SCAN+U's least direct gap is forbidden or nearly so: its Kane energy 2|p|²/m is under 0.01 eV. No transition at that point up to 3.0 eV higher has a mean Kane energy of 1 eV.", "Direct absorption that is under 1 per μm, but can still matter in a thick piece, begins at the least direct gap of 1.93 eV.", "Some polarisation reaches 1 per μm at 2.26 eV, and at 2.63 eV all of them do, a spread of 0.38 eV. By axis, it is first reached at 2.28 eV across c and 2.63 eV along c. In between, the strongest absorption falls back to 1.6 per μm, at 2.58 eV.", "Up to 9 eV, the mean ε₂, smoothed by 0.1 eV, has peaks of 0.48 at 2.8 eV, 3.5 at 3.8 eV, 3.0 at 5.8 eV and 5.2 at 8.0 eV.", "Light of 589 nm lies above the direct gap, so the index there is the real part of a complex one, which we haven't tested and which can change fast with the wavelength. The mean index rises by 0.0692 from 656 to 486 nm, for an Abbe number of 16.3, which doesn't count, since the crystal absorbs at or near those wavelengths.", "Sunlight (AM1.5G) offers 16.9 mA/cm² above the band gap of 1.90 eV, of which a film 500 nm thick on a mirror, with no reflection at its front, absorbs 9.5. With only the radiative loss of a perfect absorber with that gap, a film's efficiency would be 13.9%. That is as uncertain as the absorption near the edge.", "The shift exceeds the gap that it corrects, so the strength of the absorption near the edge is uncertain. Where that absorption is strong, the index is uncertain too, even at long wavelengths. In a magnet one shift for all transitions is crude, and those within an ion's own shell, which colour many such crystals, are missing. If p, d or f levels of At form a band edge, spin–orbit coupling mixes them, which can brighten a weak or forbidden transition, though not one that parity forbids, and can shrink the spread between polarisations.", "The order of its spins splits polarisations that the given structure makes alike, so the spread of the onsets is unsure, and the birefringence may owe something to that order."]}, "run_times": {"this_property": ["HSE06 single point with band energies (18 atoms, 30 k-points, bands at 5 k-points, spin-polarised): 3.6 min on 32 vCPUs (Intel Xeon).", "r²SCAN+U single point with independent-particle optics, 2 runs (18 atoms, 192 k-points, spin-polarised): 2.2 min (1 k-point for the optics, 45 empty bands) and 37 min (81 empty bands, k·p interpolation between the k-points) on 16 vCPUs (Intel Xeon).", "Together these used 12 vCPU-hours."]}}